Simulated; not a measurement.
{"formula": "BaIr2GaGe", "space_group": "I4mm", "property": "plasma frequency and Fermi velocity", "method": {"name": "r²SCAN", "program": "The DFT code and BoltzTraP2 26.3.1", "known_error": "In our tests on 28 metals, its plasma frequencies missed the measured ones by 13% in the median and were mostly too high, most of all in the magnets Fe and FeSn, at 1.7 and 2.6 times the measured."}, "notes": ["BoltzTraP2 interpolated the bands from 180 irreducible k-points. The sums over the Fermi surface are at 300 K, without spin–orbit coupling. The plasma frequency is Drude's, unscreened. All electrons are taken to have one mean free path λ, which isn't calculated. Correlations that make electrons heavier are left out."], "values": {"plasma_frequency_eV": 3.78, "rms_fermi_velocity_1e5_m_per_s": 5.64, "resistivity_times_mean_free_path_1e-16_ohm_m2": 20.5, "lowest_plasma_frequency_eV": 3.06, "highest_plasma_frequency_eV": 4.91, "resistivity_times_mean_free_path_along_best_axis_1e-16_ohm_m2": 12.3, "resistivity_times_mean_free_path_along_worst_axis_1e-16_ohm_m2": 30.9}, "structure": {"cell": {"a": 4.292, "c": 11.311}, "sites": [["Ba", "2a", 0, 0, 0], ["Ir", "4b", 0, 0.5, 0.2472], ["Ga", "2a", 0, 0, 0.3559], ["Ge", "2a", 0, 0, 0.6436]], "relaxed_in": "r²SCAN", "starting_structure": "a calculated one from the Open Quantum Materials Database"}, "ground_state": {"method": "r²SCAN", "program": "dft", "energy_above_hull_meV_per_atom": 25, "magnetic_order": "none"}, "notes_on_the_results": {"notes": ["The plasma frequency is 3.06 eV in the ab plane and 4.91 along c, with a root mean square of 3.78. On their own k-mesh, these sums have 0.36 states per eV and atom at the Fermi level.", "The resistivity times λ is 30.9 × 10⁻¹⁶ Ω m² in the ab plane and 12.3 along c, with a harmonic mean of 20.5."]}, "run_times": {"this_property": ["r²SCAN single point with band energies, 3 runs (5 atoms, 512 k-points): from 18 s (bands at 87 k-points) to 29 s (bands at 320 k-points) on 4 vCPUs (AMD EPYC), summing to 72 s.", "BoltzTraP2, band interpolation and Boltzmann transport, 2 runs (5 atoms, 4 bands): 5 s (180 irreducible k-points) and 6 s (87 irreducible k-points) on 4 vCPUs (Intel Xeon).", "Together these used 5.5 vCPU-minutes."]}}